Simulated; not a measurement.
{"material": "TaSi₂ on CdS(000-1)", "family": "semiconductors under one contact", "design": {"semiconductor": "CdS", "face": "(000-1)", "contact": "TaSi2"}, "name": "TaSi₂ on CdS(000-1)", "semiconductor": "CdS", "semiconductor_face": "(000-1)", "contact": "TaSi2", "contact_structure": "CrSi₂ type", "contact_space_group": "P6_222", "spin": "none, so any magnetic order is left out", "terminating_element": null, "segregated_element": null, "method": "Periodic cells of alternating semiconductor and contact, each with two interfaces and its own orientation of the contact, which takes the strain. The learned potential PET-MAD chose each cell's endings and arrangement. Our DFT code then relaxed all but the semiconductor's middle in r²SCAN (PAW, 480 eV). A barrier joins r²SCAN's Fermi level to the bulk's HSE06 band edges through the electrostatic potential in that middle, with spin–orbit coupling in the valence edge. It is the named face's, and the interface energy is the mean of that face's and the opposite one's. The interface energy is against the bulk semiconductor and the strained contact, whose strain energy is the learned potential's, at the chemical potentials given, which are in the middle of any range that is left free, and against the pure element for any added atoms. That with no reservoir has each cell at the potentials that favour it least, of those that the two crystals allow. A relaxation has settled once its forces are under 0.12 eV/Å and the next step promises under 0.03 eV, or once they are under 0.35 eV/Å and two steps have gained under 0.03 eV.", "check_against_measurements": {"summary": "The calculated electron barriers were compared with 84 published values, for cleanly laid metals and a few silicides on 16 semiconductors, and their difference between two semiconductors under one contact was 0.42 eV off (root mean square), or 0.38 eV without two partly finished cases. Diamond, SiC, GaN and ZnO were then set aside, as their barriers had been 0.6 to 1.2 eV off in separate checks of changing the contact, and on the other eleven it was 0.30 eV off, against 0.58 eV for predicting none, with barriers that were 0.16 eV too low on average, and nearly 0.4 eV on ZnS, ZnTe and CdTe. The difference between two contacts on one III–V crystal was worse than predicting none, and so was that between two nitrides or other such compounds on Si or Ge. On Ge, counting a later comparison, six of the seven contacts that were calculated under 0.35 eV measure 0.49 to 0.60. The ordered alloys, InAs, GaSb, AlSb, AlP, BP, BAs, BeTe, CdSe, the polar faces of CdS, compound contacts on any of these but Si and Ge, hole barriers, interface energies and the effect of changing the face are unchecked.", "properties": {"electron barrier": {"bar": "missed, with an error in a change of 0.42 eV, against a bar of 0.40 and 1.50 for predicting no change, once two partly finished cases are counted", "least_change_taken_as_resolved": "0.45 eV"}}, "failed": {"a barrier's change between two contacts on one III–V crystal": "an error in a change of 0.22 eV, against a bar of 0.40 and 0.17 for predicting no change", "a barrier's change between two nitrides or other such compounds on Si or Ge": "an error in a change of 0.36 eV, against a bar of 0.40 and 0.26 for predicting no change"}}, "notes": ["with one cell, the barrier is that of the arrangement found, and another search could give a different one", "on this polar face the barrier is rough, as the potential's slope in the semiconductor's middle is followed in a straight line to the face", "every interface is clean and at 0 K; the search lets the outer 3 to 4 Å of each crystal mix, which for a reactive metal can take up most or all of the contact, as that may be only 11 Å thick", "the search is short and can miss the lowest arrangement, and the barriers have no image lowering or band bending", "the k-mesh is shifted to leave out the zone's centre, so states at a band's very edge aren't sampled; a negative barrier means that the Fermi level lies in the band, and its size is rough", "VASP supplied the band edges' small steps from the k-mesh to the true extrema, and the spin–orbit shift", "the search could add or remove outer atoms, so the element that meets the contact needn't be the one that usually ends this face"], "caution": "Some of these results are doubtful; see the notes after them.", "electron_barrier_eV": 0.2, "hole_barrier_eV": 1.97, "hse06_band_gap_eV": 2.16, "interface_energy_J_per_m2": 1.59, "interface_energy_with_no_reservoir_J_per_m2": 2.11, "values_are": "means over the cells", "cells_without_a_result": 0, "barrier_standard_error_eV": 0.14, "barrier_standard_error_is": "from the 0.14 eV by which such a contact's cells usually scatter", "chemical_potentials_against_the_elements_eV": {"Cd": -0.81, "S": -0.81, "Ta": -0.69, "Si": -0.35}, "cells": [{"contact_face": "(0001)", "contact_strains_percent": [0.8, 0.8], "area_angstrom2": 60.2, "formula": "Cd28S32Si54Ta28", "electron_barrier_eV": 0.2, "hole_barrier_eV": 1.97, "interface_energy_J_per_m2": 1.59, "rough_electron_barrier_at_the_opposite_face_eV": -0.41, "k_mesh": [4, 4, 1], "largest_force_eV_per_angstrom": 0.108, "relaxation_settled": true, "thickest_mixed_layer_angstrom": 0.0, "contact_atoms": 82, "contact_atoms_over_3.6_angstrom_from_the_semiconductors": 63, "structure_from_the_learned_potential": {"lattice_angstrom": [[8.341, 0.0, 0.0], [4.17, 7.223, 0.0], [2.255, -2.035, 45.402]], "species": ["Si", "Si", "Si", "Si", "Si", "Si", "Ta", "Ta", "Ta", "Ta", "Si", "Si", "Ta", "Si", "Ta", "Si", "Si", "Si", "S", "Ta", "S", "S", "S", "Cd", "Cd", "S", "Cd", "Cd", "S", "S", "S", "Cd", "Cd", "Cd", "Cd", "S", "S", "S", "S", "Cd", "Cd", "Cd", "Cd", "S", "S", "S", "S", "Cd", "Cd", "Cd", "Cd", "S", "S", "S", "S", "Cd", "Cd", "Cd", "Cd", "S", "S", "S", "S", "Cd", "Cd", "Cd", "Cd", "S", "S", "S", "S", "Cd", "Cd", "Cd", "Cd", "S", "S", "S", "S", "Si", "Si", "Ta", "Ta", "Ta", "Si", "Si", "Si", "Si", "Ta", "Si", "Si", "Si", "Si", "Si", "Si", "Ta", "Ta", "Ta", "Ta", "Ta", "Si", "Si", "Si", "Si", "Si", "Si", "Si", "Si", "Si", "Ta", "Ta", "Ta", "Si", "Si", "Si", "Si", "Si", "Si", "Ta", "Ta", "Ta", "Si", "Si", "Si", "Ta", "Ta", "Ta", "Si", "Si", "Si", "Si", "Si", "Si", "Si", "Si", "Si", "Ta", "Ta", "Ta", "Si", "Si", "Si"], "cartesian_positions_angstrom": [[5.262, 0.812, -15.552], [8.162, 0.909, -15.547], [5.282, 5.608, -15.521], [9.431, 3.227, -15.505], [3.963, 3.31, -15.514], [8.088, 5.722, -15.51], [10.899, 5.674, -15.487], [2.558, 0.875, -15.488], [6.678, 3.245, -15.465], [6.708, 0.818, -13.472], [9.443, 5.727, -13.459], [1.044, 0.81, -13.403], [2.516, 3.255, -13.377], [8.153, 3.092, -13.332], [6.669, 5.661, -13.329], [5.21, 3.209, -13.214], [4.07, 0.897, -13.182], [3.99, 5.647, -13.17], [11.196, 6.631, -11.383], [8.637, 4.666, -11.371], [7.551, 7.022, -11.306], [6.219, 4.077, -11.28], [2.064, 3.086, -10.982], [8.343, 0.044, -9.292], [4.162, 0.109, -8.781], [8.452, 4.816, -8.345], [6.22, 3.644, -8.672], [2.328, 3.519, -8.499], [6.288, 1.224, -8.109], [1.977, 1.086, -8.019], [4.237, 4.986, -8.012], [6.256, 1.204, -5.5], [8.341, 4.816, -5.5], [2.085, 1.204, -5.5], [4.17, 4.816, -5.5], [0.0, 0.0, -4.666], [10.426, 3.612, -4.666], [8.341, 7.223, -4.666], [6.256, 3.612, -4.666], [0.0, 0.0, -2.112], [10.426, 3.612, -2.112], [8.341, 7.223, -2.112], [6.256, 3.612, -2.112], [6.256, 1.204, -1.277], [8.341, 4.816, -1.277], [2.085, 1.204, -1.277], [4.17, 4.816, -1.277], [6.256, 1.204, 1.277], [8.341, 4.816, 1.277], [2.085, 1.204, 1.277], [4.17, 4.816, 1.277], [0.0, 0.0, 2.112], [10.426, 3.612, 2.112], [8.341, 7.223, 2.112], [6.256, 3.612, 2.112], [0.0, 0.0, 4.666], [10.426, 3.612, 4.666], [8.341, 7.223, 4.666], [6.256, 3.612, 4.666], [6.256, 1.204, 5.5], [8.341, 4.816, 5.5], [2.085, 1.204, 5.5], [4.17, 4.816, 5.5], [2.1, 1.31, 8.03], [8.221, 4.801, 8.033], [6.315, 1.135, 8.036], [4.178, 4.794, 8.049], [4.154, 0.012, 8.806], [4.27, 7.211, 8.873], [10.36, 3.712, 8.89], [6.209, 3.516, 8.938], [4.1, 0.073, 11.317], [4.556, 7.183, 11.402], [10.13, 3.965, 11.416], [6.153, 3.15, 11.487], [4.173, 4.724, 12.149], [6.421, 0.692, 12.197], [2.235, 1.578, 12.231], [7.863, 4.929, 12.238], [4.009, 4.966, 14.401], [5.455, 2.429, 14.657], [6.989, 4.867, 14.671], [2.629, 2.35, 14.672], [6.84, 0.086, 14.693], [9.765, 4.765, 14.707], [5.47, 7.096, 14.716], [8.228, 2.493, 14.723], [4.082, 0.115, 14.753], [4.774, 3.678, 16.81], [6.189, 1.324, 16.826], [11.711, 6.0, 16.832], [7.531, 3.592, 16.834], [6.212, 6.076, 16.844], [10.41, 3.677, 16.841], [3.356, 1.184, 16.85], [8.955, 1.209, 16.864], [8.969, 6.036, 16.861], [8.961, 3.641, 19.001], [4.792, 6.052, 19.016], [4.785, 1.241, 19.007], [7.541, 6.109, 19.018], [7.521, 1.292, 19.013], [3.378, 3.699, 19.01], [2.04, 1.178, 19.026], [6.204, 3.592, 19.001], [10.397, 6.002, 19.007], [8.2, 2.44, 21.182], [4.03, 4.845, 21.188], [4.033, 0.032, 21.186], [2.705, 2.439, 21.191], [6.877, 4.845, 21.189], [6.875, 0.029, 21.19], [9.72, 4.848, 21.184], [1.378, 0.031, 21.193], [5.551, 2.442, 21.188], [7.541, 3.587, 23.364], [11.71, 5.994, 23.365], [3.369, 1.179, 23.364], [8.96, 6.05, 23.364], [8.961, 1.234, 23.363], [4.79, 3.642, 23.365], [10.383, 3.701, 23.367], [6.216, 6.107, 23.367], [6.214, 1.292, 23.366], [8.96, 3.642, 25.544], [4.792, 6.049, 25.542], [4.792, 1.236, 25.54], [7.541, 6.112, 25.542], [7.54, 1.296, 25.534], [3.366, 3.697, 25.542], [2.048, 1.179, 25.543], [6.217, 3.584, 25.538], [10.385, 5.992, 25.536], [8.207, 2.432, 27.733], [4.04, 4.837, 27.722], [4.036, 0.032, 27.728], [2.704, 2.438, 27.722], [6.886, 4.841, 27.706], [6.877, 0.032, 27.695], [9.719, 4.856, 27.719], [1.371, 0.041, 27.725], [5.551, 2.439, 27.723]]}, "structure_relaxed_in_r2scan": {"lattice_angstrom": [[8.341, 0.0, 0.0], [4.17, 7.223, 0.0], [2.248, -2.063, 45.448]], "species": ["Si", "Si", "Si", "Si", "Si", "Si", "Ta", "Ta", "Ta", "Ta", "Si", "Si", "Ta", "Si", "Ta", "Si", "Si", "Si", "S", "Ta", "S", "S", "S", "Cd", "Cd", "S", "Cd", "Cd", "S", "S", "S", "Cd", "Cd", "Cd", "Cd", "S", "S", "S", "S", "Cd", "Cd", "Cd", "Cd", "S", "S", "S", "S", "Cd", "Cd", "Cd", "Cd", "S", "S", "S", "S", "Cd", "Cd", "Cd", "Cd", "S", "S", "S", "S", "Cd", "Cd", "Cd", "Cd", "S", "S", "S", "S", "Cd", "Cd", "Cd", "Cd", "S", "S", "S", "S", "Si", "Si", "Ta", "Ta", "Ta", "Si", "Si", "Si", "Si", "Ta", "Si", "Si", "Si", "Si", "Si", "Si", "Ta", "Ta", "Ta", "Ta", "Ta", "Si", "Si", "Si", "Si", "Si", "Si", "Si", "Si", "Si", "Ta", "Ta", "Ta", "Si", "Si", "Si", "Si", "Si", "Si", "Ta", "Ta", "Ta", "Si", "Si", "Si", "Ta", "Ta", "Ta", "Si", "Si", "Si", "Si", "Si", "Si", "Si", "Si", "Si", "Ta", "Ta", "Ta", "Si", "Si", "Si"], "cartesian_positions_angstrom": [[5.282, 0.847, -15.561], [8.165, 0.964, -15.557], [5.297, 5.641, -15.514], [9.468, 3.247, -15.511], [4.017, 3.353, -15.527], [8.106, 5.754, -15.515], [10.917, 5.73, -15.504], [2.578, 0.913, -15.505], [6.727, 3.304, -15.484], [6.711, 0.794, -13.489], [9.416, 5.747, -13.471], [1.014, 0.762, -13.433], [2.558, 3.23, -13.417], [8.204, 3.112, -13.349], [6.662, 5.675, -13.312], [5.24, 3.137, -13.231], [4.096, 0.924, -13.201], [4.005, 5.606, -13.19], [11.136, 6.535, -11.37], [8.704, 4.652, -11.388], [7.622, 7.035, -11.287], [6.307, 4.064, -11.296], [1.998, 2.967, -11.01], [8.294, 0.038, -9.3], [4.11, 0.115, -8.791], [8.43, 4.831, -8.187], [6.223, 3.646, -8.73], [2.306, 3.54, -8.592], [6.25, 1.224, -8.085], [1.927, 1.103, -7.998], [4.228, 4.968, -8.0], [6.256, 1.204, -5.5], [8.341, 4.816, -5.5], [2.085, 1.204, -5.5], [4.17, 4.816, -5.5], [0.0, 0.0, -4.666], [10.426, 3.612, -4.666], [8.341, 7.223, -4.666], [6.256, 3.612, -4.666], [0.0, 0.0, -2.112], [10.426, 3.612, -2.112], [8.341, 7.223, -2.112], [6.256, 3.612, -2.112], [6.256, 1.204, -1.277], [8.341, 4.816, -1.277], [2.085, 1.204, -1.277], [4.17, 4.816, -1.277], [6.256, 1.204, 1.277], [8.341, 4.816, 1.277], [2.085, 1.204, 1.277], [4.17, 4.816, 1.277], [0.0, 0.0, 2.112], [10.426, 3.612, 2.112], [8.341, 7.223, 2.112], [6.256, 3.612, 2.112], [0.0, 0.0, 4.666], [10.426, 3.612, 4.666], [8.341, 7.223, 4.666], [6.256, 3.612, 4.666], [6.256, 1.204, 5.5], [8.341, 4.816, 5.5], [2.085, 1.204, 5.5], [4.17, 4.816, 5.5], [2.097, 1.308, 8.04], [8.182, 4.792, 8.057], [6.307, 1.164, 8.059], [4.195, 4.782, 8.068], [4.151, 0.015, 8.797], [4.264, 7.214, 8.849], [10.351, 3.714, 8.851], [6.194, 3.513, 9.003], [4.088, 0.104, 11.321], [4.582, 7.194, 11.389], [10.075, 3.982, 11.378], [6.031, 3.127, 11.662], [4.085, 4.772, 12.094], [6.436, 0.638, 12.184], [2.207, 1.609, 12.235], [7.816, 4.945, 12.147], [3.902, 4.808, 14.334], [5.477, 2.471, 14.57], [7.047, 4.868, 14.587], [2.649, 2.368, 14.656], [6.814, 0.084, 14.667], [9.786, 4.779, 14.688], [5.345, 6.878, 14.738], [8.207, 2.48, 14.712], [4.113, 0.153, 14.76], [4.789, 3.677, 16.814], [6.222, 1.338, 16.798], [11.692, 6.004, 16.842], [7.528, 3.596, 16.813], [6.276, 6.059, 16.851], [10.435, 3.684, 16.837], [3.348, 1.191, 16.844], [8.982, 1.204, 16.834], [8.982, 6.044, 16.867], [8.977, 3.646, 19.005], [4.806, 6.048, 19.027], [4.8, 1.237, 19.01], [7.546, 6.116, 19.026], [7.529, 1.305, 18.997], [3.389, 3.701, 19.01], [2.054, 1.165, 19.018], [6.231, 3.579, 19.0], [10.421, 5.982, 19.012], [8.214, 2.428, 21.182], [4.039, 4.833, 21.191], [4.047, 0.025, 21.192], [2.718, 2.437, 21.188], [6.888, 4.844, 21.186], [6.892, 0.03, 21.183], [9.737, 4.854, 21.185], [1.391, 0.036, 21.194], [5.567, 2.446, 21.188], [7.541, 3.583, 23.372], [11.713, 5.988, 23.372], [3.371, 1.173, 23.374], [8.97, 6.044, 23.379], [8.973, 1.235, 23.381], [4.802, 3.64, 23.382], [10.402, 3.701, 23.372], [6.232, 6.105, 23.374], [6.234, 1.291, 23.373], [8.97, 3.644, 25.55], [4.8, 6.056, 25.553], [4.804, 1.231, 25.553], [7.545, 6.12, 25.557], [7.548, 1.305, 25.552], [3.369, 3.71, 25.553], [2.059, 1.17, 25.556], [6.23, 3.575, 25.556], [10.398, 5.984, 25.549], [8.206, 2.443, 27.749], [4.03, 4.842, 27.737], [4.028, 0.031, 27.749], [2.716, 2.442, 27.73], [6.887, 4.838, 27.727], [6.872, 0.036, 27.708], [9.731, 4.856, 27.738], [1.398, 0.044, 27.74], [5.559, 2.442, 27.739]]}}], "notes_on_the_results": {"notes": ["in cell 1 the two interfaces together are rich in the semiconductor's anions, as the search could choose among a face's endings and add atoms; a real contact with fewer to draw on could have another barrier", "the search could add or remove atoms at the chemical potentials given, as if from a reservoir, and the interface energy includes what that gained; had the two crystals been their only source, with pure elements left over, the same cells would give 2.11 J/m², or less if those elements reacted in turn", "the calculated gap is 0.2 to 0.4 eV narrower than the measured one"]}, "run_times": ["structure search with the learned potential PET-MAD (142 atoms): 803 s on 16 vCPUs (AMD EPYC).", "r²SCAN relaxation in our DFT code (142 atoms): 394 s on 16 vCPUs (AMD EPYC).", "r²SCAN single point in our DFT code (142 atoms): 817 s on 16 vCPUs (AMD EPYC)."]}